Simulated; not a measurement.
{"formula": "K2Cu3ZnF12", "space_group": "R-3m", "property": "band gap", "method": {"name": "HSE06, without phonons or spin–orbit coupling", "program": "dft", "known_error": "In our tests HSE06 and r²SCAN disagreed on which magnets are half-metals, as on Co₂MnSi and Co₂FeSi, and we have no test of one spin's gap against measurement."}, "notes": ["HSE06 exaggerates a metal's splitting of the spins, and can make a half-metal of one that really has no such gap, or no moments.", "The calculation keeps the crystal's symmetry, so it could miss a gap that needs orbitals or charges to order, or atoms to pair.", "The remaining notes are on the crystal's structure and ground state.", "Without a U, r²SCAN can turn an insulating oxide or halide with moments into a metal.", "r²SCAN can give a metal moments that are too large, or that the real one lacks, and can choose the wrong order."], "caution": "The crystal's structure or ground state is in some doubt; see the notes after the results.", "structure": {"cell": {"a": 7.204, "c": 17.191}, "sites": [["K", "6c", 0, 0, 0.3662], ["Cu", "9d", 0.5, 0, 0.5], ["Zn", "3a", 0, 0, 0], ["F", "18h", 0.1296, 0.8704, 0.1868], ["F", "18h", 0.1386, 0.8614, 0.9407]], "relaxed_in": "r²SCAN", "starting_structure": "a calculated one from the Alexandria database"}, "values": {"band_gap_eV": 0.0, "gap_of_one_spin_eV": 2.05}, "ground_state": {"method": "r²SCAN", "program": "dft", "energy_above_hull_meV_per_atom": 5, "band_gap_eV": 0.0, "magnetic_order": "ferrimagnetic", "kind_of_order_is_decided_in_this_method": false}, "notes_on_the_results": {"notes": ["The bands touch, cross or nearly do, so any gap is under 0.05 eV.", "The band edges aren't followed once the gap has closed, so how far the bands overlap or have crossed is unknown.", "It is a half-metal in HSE06: the majority spin has a gap of 2.05 eV, with the Fermi level about 1.9 eV above the gap's lower edge.", "In r²SCAN it isn't a half-metal.", "The remaining notes are on the crystal's structure and ground state.", "The magnetic order is undecided, since the lowest states are too close to rank with confidence.", "In its magnetic order, a distortion strains the crystal by up to 1.1% and shifts atoms by up to 0.05 Å, which is averaged out in the structure that is given.", "The ground state's Fermi level lies about 0.4 eV above a gap of about 0.4 eV, with 1 electron between them for every 18 atoms."]}, "run_times": {"this_property": ["HSE06 single point with band energies, 2 runs (18 atoms, 4×4×4 k-mesh, bands at 2 k-points, spin-polarised): 2.7 to 3.0 min each on 16 vCPUs (Intel Xeon).", "PBEsol+U single point, 2 runs (18 atoms, 2×2×2 k-mesh, spin-polarised): 8 to 14 s each on 4 vCPUs (Intel Xeon).", "PBEsol+U search for the lowest filling of the orbitals (18 atoms, 2×2×2 k-mesh, spin-polarised, light settings): 2.3 min on 4 vCPUs (Intel Xeon).", "Together these used 1.7 vCPU-hours."]}}